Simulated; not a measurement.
{"formula": "Mg2SiTe4", "space_group": "Pnma", "property": "relaxed structure and formation energy", "method": {"name": "r²SCAN+rVV10", "program": "dft"}, "notes": ["A learned potential took the relaxation's first steps, and DFT finished it. No distortion of lower symmetry was looked for, except any that an order of spins or orbitals brings, so the crystal may be unstable against one.", "The values with spin–orbit coupling rest on a further run, with no atom moved. All the others leave it out.", "The hull is built from a list of measured and predicted phases of these elements, in the same method. Most of those were relaxed by a learned potential and then loosely by DFT, which in a few left the potential's cell as it was.", "A label such as Mg1 counts that element's sites, in the structure's order.", "The formation energy is relative to hcp Mg, diamond Si and trigonal Te.", "Our list of phases has no other structure of this formula, so none was compared.", "The gap in r²SCAN+rVV10 is typically 20 to 30% too narrow, by our tests.", "With spin–orbit coupling a gap in r²SCAN+rVV10 is usually too narrow, so it needn't be nearer the real one than the gap without."], "caution": "Some of these results are doubtful; see the notes after them.", "values": {"formation_energy_eV_per_atom": -0.619, "energy_above_hull_meV_per_atom": 10, "cohesive_energy_eV_per_atom": 3.26, "band_gap_eV": 1.23, "gap_is_direct": true, "least_direct_gap_eV": 1.23, "density_g_per_cm3": 4.69, "volume_Å3_per_atom": 29.71, "magnetic_order": "none", "formation_energy_with_spin_orbit_eV_per_atom": -0.612, "band_gap_with_spin_orbit_eV": 1.12, "least_direct_gap_with_spin_orbit_eV": 1.12, "dimensions_of_bonding": 3, "is_polar": false, "nearest_neighbours_Å": {"Si–Te": 2.49, "Mg–Te": 2.89}, "neighbours": {"Mg1": "6 Te (2 at 2.91, 2 at 2.95 and 2 at 2.96 Å) [MgTe₆ octahedron, angles 84 to 96°]", "Mg2": "6 Te (1 at 2.89, 1 at 2.96 and 4 at 2.97 Å) [MgTe₆ octahedron, angles 83 to 99°]", "Si": "4 Te (1 at 2.49, 1 at 2.53 and 2 at 2.54 Å) [SiTe₄ tetrahedron, angles 102 to 115°]", "Te1": "1 Si at 2.53 Å and 3 Mg (1 at 2.89 and 2 at 2.91 Å)", "Te2": "1 Si at 2.49 Å and 3 Mg (2 at 2.95 and 1 at 2.96 Å)", "Te3": "1 Si at 2.54 Å and 3 Mg (1 at 2.96 and 2 at 2.97 Å)"}, "shortest_distances_of_other_pairs_Å": {"Mg–Si": 3.69}, "lowest_mixture_of_other_formulas": [{"formula": "MgTe", "space_group": "P6_3mc", "share_of_atoms": 0.429, "formation_energy_eV_per_atom": -1.029, "structure_is_from": "the Materials Project"}, {"formula": "Si2Te3", "space_group": "P1", "share_of_atoms": 0.357, "formation_energy_eV_per_atom": -0.097, "structure_is_from": "our own calculations"}, {"formula": "MgTe2", "space_group": "Pa-3", "share_of_atoms": 0.214, "formation_energy_eV_per_atom": -0.716, "structure_is_from": "the Materials Project"}], "energy_above_that_mixture_meV_per_atom": 10}, "structure": {"cell": {"a": 14.482, "b": 8.445, "c": 6.802}, "sites": [["Mg", "4a", 0, 0, 0], ["Mg", "4c", 0.2328, 0.25, 0.495], ["Si", "4c", 0.4125, 0.25, 0.9035], ["Te", "4c", 0.072, 0.25, 0.7475], ["Te", "4c", 0.408, 0.25, 0.2701], ["Te", "8d", 0.1688, 0.5165, 0.2456]], "relaxed_in": "r²SCAN+rVV10", "before_relaxation": {"source": "a guess, made by putting other elements into another crystal's structure, and relaxing or resizing it with learned potentials", "space_group": "Pnma", "cell": {"a": 14.583, "b": 8.531, "c": 6.791}, "sites": [["Mg", "4a", 0, 0, 0], ["Mg", "4c", 0.2337, 0.25, 0.4975], ["Si", "4c", 0.4126, 0.25, 0.9057], ["Te", "4c", 0.071, 0.25, 0.7465], ["Te", "4c", 0.4086, 0.25, 0.273], ["Te", "8d", 0.1678, 0.518, 0.248]]}}, "notes_on_the_results": {"notes": ["Through its 6 Te, Mg1 shares edges with 4 Mg and 2 Si, and corners with 4 Mg (Mg–Te–Mg 123 to 130°) and 2 Si. Through its 6 Te, Mg2 shares edges with 2 Mg and 1 Si, and corners with 8 Mg (Mg–Te–Mg 123 to 133°) and 4 Si. Through its 4 Te, Si shares edges with 3 Mg, and corners with 6 Mg.", "The relaxed crystal is itself among the listed phases, one built by analogy with a form of Mg₂SiSe₄.", "No moments survive from a start with parallel spins.", "The band gap is direct, at Γ.", "Its band edges weren't searched for again with spin–orbit coupling, so its gap with that may be too wide."], "on_the_method": {"known_error": "On compounds with a large volume per atom in our tests, it missed measured formation enthalpies by 0.06 eV per atom and volumes by 1.7% on average. Its competing phases and elements may have used any of our builds. Put on one zero, their energies agreed within 0.13 meV per atom in nine of ten, but about one magnetic run in fifty ended in another state."}}, "run_times": {"relaxation_and_ground_state": ["The learned potential PET-MAD, first guess at the structure, which DFT may not use (28 atoms): 10 s on 4 vCPUs (AMD EPYC).", "r²SCAN+rVV10 single point, 2 runs (28 atoms): 16 s (12 k-points, spin-polarised) and 17 s (48 k-points) on 16 vCPUs (AMD EPYC).", "r²SCAN+rVV10 single point (28 atoms, 8 k-points): 18 s on 4 vCPUs (AMD EPYC).", "r²SCAN+rVV10 relaxation (28 atoms, 12 k-points, 5 steps): 17 s on 16 vCPUs (Intel Xeon).", "r²SCAN+rVV10 single point with band energies, 2 runs (28 atoms, 12 k-points): 18 s (bands at 19 k-points) and 41 s (bands at 72 k-points) on 16 vCPUs (AMD EPYC).", "r²SCAN+rVV10+SOC single point with band energies (28 atoms, 8 k-points, bands at 13 k-points): 40 s on 16 vCPUs (AMD EPYC).", "Together these used 42 vCPU-minutes."]}}